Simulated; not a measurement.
{"formula": "C21H16N2O", "space_group": "Cc", "property": "refractive index and optical absorption", "method": {"name": "r²SCAN+rVV10 by independent particles, moved to HSE06's gap, without excitons, local fields, phonons or spin–orbit coupling", "program": "dft", "known_error": "In our tests on three crystals of molecules or rare-gas atoms the refractive index was 6 to 9% too high, partly because their relaxed cells are denser than the measured ones."}, "notes": ["Local fields, which are strong in a molecule or a molecular ion, would lower the index most along its bonds, and can halve the birefringence, though they hardly changed a carbonate's.", "The onsets rest on HSE06's gap, which is too narrow in such crystals, and leave out excitons, which lower a real edge and so take back much of that error, or reverse it. In our two tests, that gap lay 0.3 and 0.4 eV above the measured edge of absorption.", "Coordinates of k are in the reciprocal axes of the conventional cell."], "caution": "The crystal's structure or ground state is in some doubt; see the notes after the results.", "structure": {"cell": {"a": 32.643, "b": 4.624, "c": 9.741, "beta": 100.5}, "sites": [["C", "4a", 0, 0.0022, 0], ["C", "4a", 0.0148, 0.4385, 0.2032], ["C", "4a", 0.0397, 0.0948, 0.05], ["C", "4a", 0.0472, 0.3147, 0.1528], ["C", "4a", 0.1225, 0.1754, 0.8366], ["C", "4a", 0.1304, 0.3863, 0.9398], ["C", "4a", 0.1552, 0.0414, 0.7875], ["C", "4a", 0.1714, 0.4571, 0.9972], ["C", "4a", 0.1962, 0.1157, 0.8438], ["C", "4a", 0.2042, 0.32, 0.9507], ["C", "4a", 0.2603, 0.1388, 0.7507], ["C", "4a", 0.3171, 0.3175, 0.5526], ["C", "4a", 0.3245, 0.101, 0.6581], ["C", "4a", 0.3495, 0.4392, 0.5027], ["C", "4a", 0.3642, 0.0044, 0.7063], ["C", "4a", 0.3912, 0.349, 0.5518], ["C", "4a", 0.3986, 0.1227, 0.6548], ["C", "4a", 0.4248, 0.4688, 0.5015], ["C", "4a", 0.4394, 0.0295, 0.7031], ["C", "4a", 0.4656, 0.3755, 0.5497], ["C", "4a", 0.4731, 0.1512, 0.6537], ["H", "4a", 0.0204, 0.3915, 0.7814], ["H", "4a", 0.0658, -0.0029, 0.0123], ["H", "4a", 0.0788, 0.3858, 0.1915], ["H", "4a", 0.0907, 0.1163, 0.7923], ["H", "4a", 0.1048, 0.4947, 0.9753], ["H", "4a", 0.1492, 0.1193, 0.2052], ["H", "4a", 0.178, 0.3821, 0.5793], ["H", "4a", 0.2284, 0.2341, 0.274], ["H", "4a", 0.236, 0.3678, 0.9986], ["H", "4a", 0.2914, 0.239, 0.2295], ["H", "4a", 0.2854, 0.3794, 0.5103], ["H", "4a", 0.3436, 0.3954, 0.9223], ["H", "4a", 0.3698, 0.1633, 0.2852], ["H", "4a", 0.4192, 0.3604, 0.9238], ["H", "4a", 0.445, 0.1413, 0.2808], ["H", "4a", 0.4942, 0.3317, 0.9226], ["O", "4a", 0.2608, 0.4069, 0.7508], ["N", "4a", 0.2295, 0.0177, 0.2934], ["N", "4a", 0.2907, 0.0234, 0.2077]], "relaxed_in": "r²SCAN+rVV10", "starting_structure": "a measured one from the Crystallography Open Database"}, "values": {"refractive_index_at_long_wavelengths": 1.98, "electronic_permittivity": 3.92, "refractive_index_at_589_nm": 2.22, "refractive_index_at_589_nm_by_polarisation": {"perpendicular to the ab plane": 1.89, "along b": 2.2, "along a": 2.53}, "birefringence_at_long_wavelengths": 0.547, "birefringence_at_589_nm": 0.641, "abbe_number": null, "onset_of_direct_absorption_at_1_per_μm_eV": 2.24, "onset_above_band_gap_eV": 0.0, "onset_of_direct_absorption_at_10_per_μm_eV": 2.27, "direct_absorption_at_589_nm_per_μm": 0, "efficiency_of_an_ideal_solar_cell_0.5_μm_thick_by_direct_absorption_percent": 16.7}, "ground_state": {"method": "r²SCAN+rVV10", "program": "dft", "energy_above_hull_meV_per_atom": 152, "magnetic_order": "none"}, "notes_on_the_results": {"notes": ["Every transition is moved up by 0.54 eV, which makes the least direct gap 2.24 eV, as in HSE06. That is also its band gap.", "The transition across r²SCAN+rVV10's least direct gap, at the zone-boundary point k = (0.5, 0.5, 0), is weak: its Kane energy 2|p|²/m is 0.39 eV, as a mean over polarisations. Several states lie at each end, and the Kane energy is summed over those at one end. The first transition at that point whose mean Kane energy is 1 eV or more lies 1.53 eV higher. But absorption is strong just above that gap, so the transition across the least direct gap doesn't describe the edge.", "Some polarisation reaches 1 per μm at 2.24 eV, and at 3.31 eV all of them do, a spread of 1.07 eV. The first polarisation lies along b and the last along b, 0° apart.", "Up to 9 eV, the mean ε₂, smoothed by 0.1 eV, has 5 peaks, of which the lowest in energy and the most prominent are 1.3 at 2.3 eV, 10 at 4.1 eV, 2.9 at 5.0 eV and 3.1 at 5.7 eV.", "The mean index doesn't rise from 656 nm to 486, where it is 2.13 and 2.04, so it has no Abbe number.", "Sunlight (AM1.5G) offers 10.0 mA/cm² above the band gap of 2.24 eV, of which a film 500 nm thick on a mirror, with no reflection at its front, absorbs 9.4. With only the radiative loss of a perfect absorber with that gap, a film's efficiency would be 16.7%.", "The remaining notes are on the crystal's structure and ground state.", "Its volume ends 6% smaller than in the measured structure from which it began. The calculation leaves out thermal and zero-point expansion.", "In our tests on crystals of molecules, so narrow a gap in r²SCAN+rVV10 was typically 25 to 40% narrower than HSE06's, which may itself be too narrow."]}, "run_times": {"this_property": ["HSE06 single point with band energies (80 atoms, 15 k-points, bands at 2 k-points): 71 s on 32 vCPUs (Intel Xeon).", "r²SCAN+rVV10 single point with independent-particle optics (80 atoms, 36 k-points, 298 bands, k·p interpolation between the k-points): 42 s on 16 vCPUs (AMD EPYC).", "r²SCAN+rVV10 single point with independent-particle optics (80 atoms, 36 k-points, 1 k-point for the optics, 101 empty bands): 45 s on 16 vCPUs (AMD EPYC).", "Together these used 61 vCPU-minutes."]}}